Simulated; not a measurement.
{"formula": "La6Ge3TeS2", "space_group": "C2/m", "property": "relaxed structure and formation energy", "method": {"name": "r²SCAN+rVV10", "program": "dft"}, "notes": ["A learned potential took the relaxation's first steps, and DFT finished it. No distortion of lower symmetry was looked for, except any that an order of spins or orbitals brings, so the crystal may be unstable against one.", "The values with spin–orbit coupling rest on a further run, with no atom moved. All the others leave it out.", "The hull is built from a list of measured and predicted phases of these elements, in the same method. Most of those were relaxed by a learned potential and then loosely by DFT, which in a few left the potential's cell as it was.", "A label such as La1 counts that element's sites, in the structure's order.", "The formation energy is relative to double hcp La, diamond Ge, trigonal Te and orthorhombic S₈.", "Our list of phases has no other structure of this formula, so none was compared."], "caution": "Some of these results are doubtful; see the notes after them.", "values": {"formation_energy_eV_per_atom": -1.621, "energy_above_hull_meV_per_atom": 49, "cohesive_energy_eV_per_atom": 5.47, "band_gap_eV": 0.0, "states_at_fermi_level_per_eV_per_atom": 0.16, "unenhanced_sommerfeld_coefficient_mJ_per_K2_per_mol_of_atoms": 0.38, "density_g_per_cm3": 5.79, "volume_Å3_per_atom": 29.72, "magnetic_order": "none", "formation_energy_with_spin_orbit_eV_per_atom": -1.622, "band_gap_with_spin_orbit_eV": 0.0, "states_at_fermi_level_with_spin_orbit_per_eV_per_atom": 0.16, "dimensions_of_bonding": 3, "is_polar": false, "nearest_neighbours_Å": {"La–Ge": 3.0, "La–S": 3.06, "La–Te": 3.2}, "neighbours": {"La1": "3 S (1 at 3.06 and 2 at 3.10 Å) and 3 Ge (2 at 3.08 and 1 at 3.09 Å)", "La2": "3 Ge (1 at 3.00 and 2 at 3.11 Å), 2 S at 3.12 Å and 1 Te at 3.22 Å", "La3": "3 Ge (2 at 3.00 and 1 at 3.09 Å), 1 S at 3.11 Å and 2 Te at 3.20 Å", "Ge1": "6 La (4 at 3.00 and 2 at 3.09 Å) [octahedron, angles 86 to 94°]", "Ge2": "6 La at 3.00 to 3.11 Å [octahedron, angles 87 to 95°]", "Te": "6 La (4 at 3.20 and 2 at 3.22 Å) [TeLa₆ octahedron, angles 86 to 94°]", "S": "6 La at 3.06 to 3.12 Å [SLa₆ octahedron]"}, "lowest_mixture_of_other_formulas": [{"formula": "La2GeS", "space_group": "I4_1/amd", "share_of_atoms": 0.667, "formation_energy_eV_per_atom": -1.758, "structure_is_from": "Alexandria"}, {"formula": "La2GeTe", "space_group": "R-3m", "share_of_atoms": 0.333, "formation_energy_eV_per_atom": -1.494, "structure_is_from": "Alexandria"}], "energy_above_that_mixture_meV_per_atom": 49}, "structure": {"cell": {"a": 19.066, "b": 4.377, "c": 8.774, "beta": 103.06}, "sites": [["La", "4i", 0.1666, 0, 0.0844], ["La", "4i", 0.1735, 0, 0.5858], ["La", "4i", 0.4988, 0, 0.2329], ["Ge", "2a", 0, 0, 0], ["Ge", "4i", 0.3351, 0, 0.6693], ["Te", "2c", 0, 0, 0.5], ["S", "4i", 0.3315, 0, 0.1641]], "relaxed_in": "r²SCAN+rVV10", "before_relaxation": {"source": "a calculated one from the Alexandria database", "space_group": "C2/m", "cell": {"a": 19.083, "b": 4.382, "c": 8.794, "beta": 103.11}, "sites": [["La", "4i", 0.167, 0, 0.0833], ["La", "4i", 0.1733, 0, 0.5871], ["La", "4i", 0.4978, 0, 0.2333], ["Ge", "2a", 0, 0, 0], ["Ge", "4i", 0.3354, 0, 0.6692], ["Te", "2c", 0, 0, 0.5], ["S", "4i", 0.3312, 0, 0.1638]]}}, "notes_on_the_results": {"notes": ["The states at the Fermi level are averaged over about 0.1 eV. Its bands overlap so little that this average may be what gives it most of them, so they and the Sommerfeld coefficient are only rough.", "Through its 3 S, La1 shares edges with 3 La, and corners with 9 La (La–S–La 88 to 179°). Through its 1 Te and 2 S, La2 shares edges with 3 La, and corners with 9 La (La–S/Te–La 88 to 180°). Through its 2 Te and 1 S, La3 shares edges with 3 La, and corners with 9 La (La–S/Te–La 86 to 180°). That count leaves out Ge.", "No lower state came from starting with parallel spins.", "It has no gap, as the valence and conduction bands overlap, by at least 0.17 eV.", "With spin–orbit coupling it has no gap, as the valence and conduction bands overlap by at least 0.11 eV. Without it there is none, as they overlap by at least 0.17 eV. The two overlaps come from different k-points, so a change in them needn't all be the coupling's.", "Its bands, in r²SCAN+rVV10, touch or overlap only slightly, and that functional can close a real gap."], "on_the_method": {"known_error": "On compounds with a large volume per atom in our tests, it missed measured formation enthalpies by 0.06 eV per atom and volumes by 1.7% on average. Its competing phases and elements may have used any of our builds. Put on one zero, their energies agreed within 0.13 meV per atom in nine of ten, but about one magnetic run in fifty ended in another state."}}, "run_times": {"relaxation_and_ground_state": ["The learned potential PET-MAD, first guess at the structure, which DFT may not use (12 atoms): 13 s on 4 vCPUs (Intel Xeon).", "r²SCAN+rVV10 single point (12 atoms, 24 k-points, spin-polarised): 20 s on 4 vCPUs (AMD EPYC).", "r²SCAN+rVV10 single point, 4 runs (12 atoms): from 6 s (96 k-points, light settings) to 20 s (96 k-points, spin-polarised, light settings) on 16 vCPUs (AMD EPYC), summing to 54 s.", "r²SCAN+rVV10 relaxation (12 atoms, 120 k-points, 5 steps): 15 s on 16 vCPUs (AMD EPYC).", "r²SCAN+rVV10 single point with band energies, 3 runs (12 atoms, 144 k-points): from 16 s (bands at 45 k-points) to 23 s (bands at 204 k-points) on 16 vCPUs (AMD EPYC), summing to 55 s.", "r²SCAN+rVV10 single point with density of states (12 atoms, 64 k-points, 512-point k-mesh for the density of states): 17 s on 16 vCPUs (AMD EPYC).", "r²SCAN+rVV10+SOC single point with density of states (12 atoms, 64 k-points, 512-point k-mesh for the density of states): 81 s on 16 vCPUs (AMD EPYC).", "r²SCAN+rVV10+SOC single point with band energies (12 atoms, 64 k-points, bands at 13 k-points): 23 s on 16 vCPUs (AMD EPYC).", "Together these used 68 vCPU-minutes."]}}